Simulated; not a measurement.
{"formula": "Ag2C2O5", "space_group": "P1", "property": "Bader charges", "method": {"name": "r²SCAN, with Bader's analysis of the density", "program": "our DFT code", "known_error": "In our tests on over 100 crystals, our DFT code's and VASP's mean charges of an element differed by 0.01 e in the median, and by about 0.3 e at most, in perchlorates, where our DFT code's match a calculation with all the electrons."}, "notes": ["Sites are numbered by element in the order of the structure's list, and are given only where an element's atoms differ by 0.05 e or more.", "A Bader charge is not an oxidation state: in a salt it's usually smaller, and in an alloy it also counts how the atoms share the space.", "Our own script averages the atoms' charges, and gives any maximum of the density on a bond between two like atoms of a non-metal or metalloid to those atoms.", "The remaining notes are on the crystal's structure and ground state.", "r²SCAN puts Cu's and Ag's filled d levels too high, so such a compound's gap is typically 0.8 to 1.5 eV too narrow, and can close."], "caution": "The crystal's structure or ground state is in some doubt; see the notes after the results.", "values": {"mean_charges_e": {"Ag": 0.75, "C": 2.32, "O": -1.23}, "charges_of_unlike_sites_e": {"O1": -1.24, "O2": -1.14, "O3": -1.25, "O4": -1.24, "O5": -1.27}, "mean_basin_volumes_Å3": {"Ag": 18.9, "C": 3.2, "O": 13.1}}, "structure": {"cell": {"a": 3.791, "b": 5.283, "c": 5.696, "alpha": 75.92, "beta": 96.84, "gamma": 88.52}, "sites": [["Ag", "1a", 0, 0, 0], ["Ag", "1a", 0.2675, 0.2363, 0.3981], ["C", "1a", 0.3865, 0.5091, 0.8612], ["C", "1a", 0.6874, 0.7071, 0.5007], ["O", "1a", 0.217, 0.5777, 1.0126], ["O", "1a", 0.4921, 0.7223, 0.6932], ["O", "1a", 0.453, 0.2805, 0.8475], ["O", "1a", 0.7106, 0.9319, 0.3659], ["O", "1a", 0.8074, 0.4953, 0.4831]], "relaxed_in": "r²SCAN", "starting_structure": "a calculated one from the Alexandria database"}, "ground_state": {"method": "r²SCAN", "program": "our DFT code", "energy_above_hull_meV_per_atom": 80, "magnetic_order": "none"}, "notes_on_the_results": {"notes": ["The remaining notes are on the crystal's structure and ground state.", "The crystal's relaxation moved far from the starting structure."]}, "run_times": {"this_property": ["Our DFT code, r²SCAN single point with Bader charges (9 atoms, 350 k-points): 12 s on 16 vCPUs (AMD EPYC)."]}}